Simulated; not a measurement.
{"subject": "Diffusion of one W adatom on monolayer 1T-PtSe₂", "series": ["Adatoms on monolayer 1T-PtSe₂, in which the adatom changes", "W adatoms on free-standing monolayers, in which the monolayer changes"], "substrate": "The cell has Pt₁₆Se₃₂ and one adatom, in 14.74 × 14.74 Å at 60°, and is 18.2 Å high. The sheet is free-standing, with no atom held, and its unstrained r²SCAN+rVV10 lattice constant is 3.684 Å. The clean slab was relaxed in each semilocal method, also from one random shake, which found nothing lower by over 0.02 eV.", "method": {"r²SCAN+rVV10": "Plane-wave PAW in the DFT code, with a cutoff of 570 eV (the middle of a smooth one), 2 × 2 k-points centred on Γ, Gaussian smearing of 0.01 eV extrapolated to zero, and a dipole correction. Spin is collinear, with a free moment. Each site and saddle is converged to 0.03 eV/Å on DFT's own forces, and each saddle's DFT curvature along its path is negative or nearly zero, unless a doubt says otherwise. Forces had an SCF tolerance of 1e-6 eV an atom, which is looser than the default. Each energy had the default, and the program's search for lower electronic states.", "rev-vdW-DF2": "Converged in the same way at its own lattice constant (+0.9%), with a cutoff of 420 eV. Its points began at r²SCAN+rVV10's, and it had no search of its own for other sites or paths.", "PBEsol": "Converged in the same way at its own lattice constant (+0.4%), with a cutoff of 420 eV. Its points began at r²SCAN+rVV10's, and it had no search of its own for other sites or paths.", "HSE06+D3(BJ)": "Single points on r²SCAN+rVV10's structures, at 420 eV, with the search for lower electronic states. D3 has its published weights, under which its coefficients can jump along a path, so the barriers are HSE06's without it. Only each route's highest saddle was repeated.", "search": "The learned potential PET-MAD-S v1.6.0 and then PET-OMat-S v1.0.0, corrected to this case's 6 r²SCAN+rVV10 points, proposed the structures. From 8 unlike places it found 0 sites and traced 0 paths between sites. Exchange with the surface's atoms isn't covered. Every energy here is DFT's, but which sites a saddle joins, and the stability of each point in other directions, rest on that corrected potential.", "left_out": "The energies have no zero-point or thermal part, and no spin–orbit coupling. The cell is neutral, and the surface has no defects but those named."}, "known_errors": ["Against 87 measured barriers on flat faces, mostly of metals, r²SCAN+rVV10's median error is 26% (0.08 eV), more often too high than too low, which misses our mark of 20%. Between cases that share an adatom or a substrate and differ by over 0.1 eV, it has the right order in 169 of 186 pairs, with a mean error of 47% of the mean difference. The measurements have errors too, and those of different laboratories sometimes differ severalfold. Only 9 of them aren't on metals (Ge(001), Si(001), TiO2(110), graphene), and there the median error is 31% (0.09 eV), or 26% in PBEsol.", "Against 26 measured adsorption energies of metal atoms, nearly all on metals, r²SCAN+rVV10's median error is 26% (0.53 eV; always guessing the measured median gives 15%), and it binds too strongly in 21. That misses our mark of 10%.", "A harder search from other starts, begun on another potential, was made for 10 random cases of this sort. It changed 1 of 8 barriers by over 0.03 eV (+0.03 eV), and 1 more had a value in only one of the searches. Rearranged structures are only met by chance, and it met one over 0.1 eV below the usual search's lowest in none of those cases. In one its lowest site was 0.4 eV (15%) higher.", "In 5 random cases on sheets, a wider cell changed barriers by a mean of 0.01 eV (2% of their mean size) and at most 0.02 eV, and adsorption energies by a mean of 0.03 eV (1% of their mean size) and at most 0.08 eV. In 1 case the larger cell gave no barrier."], "meanings": "An adsorption energy is from the clean slab and the free atom, and is negative where the atom binds. A barrier for hopping is the highest saddle on the lowest route that was found from the adatom's lowest site to a copy of it, less that site's energy. A structure counts as rearranged, and not as a site, if an atom of the slab has left its place, or if the adatom lies over 2 Å below where it would touch the slab from above (by covalent radii).", "energies_eV": {"adsorption energy in the rearranged structure": {"r²SCAN+rVV10": -6.551, "rev-vdW-DF2": -7.057, "PBEsol": -7.19, "HSE06+D3(BJ)": -6.421}}, "not_found": ["r²SCAN+rVV10 has no barrier for hopping in the easiest direction, as the starts that were followed sank or reacted on the learned potential. That is no proof that DFT has no site on the surface."], "agreement_between_methods": ["They agree on the sign of each energy that more than one of them gives."], "sites_and_saddles_in_r²SCAN+rVV10": {"rearranged structure": {"nearest_neighbours_A": "1 Se at 2.23, 3 Pt at 2.43", "height_over_the_clean_slab's_outermost_atom_A": -0.31, "most_displaced_atom_of_the_slab": "Se, by 1.93 Å, with its neighbours 1 W at 2.23 Å", "adatom's_Bader_charge_e": 1.45, "adatom's_Hirshfeld_moment_muB": 0.0, "highest_filled_and_lowest_empty_level_at_the_sampled_k_points_from_the_vacuum_eV": {"r²SCAN+rVV10": [-5.82, -4.46], "HSE06+D3(BJ)": [-5.99, -4.22]}, "atoms_around_the_adatom_A": "W 0.00 0.00 0.00; Se 0.00 0.00 2.23; Pt -1.91 -1.10 -1.03; Pt 0.00 2.21 -1.03; Pt 1.91 -1.10 -1.03; Se 1.84 1.06 -2.33; Se 0.00 -2.12 -2.33; Se -1.84 1.06 -2.33; Se 3.72 -0.02 0.29; Se 1.84 3.24 0.29; Se 1.88 -3.22 0.29; Se -1.85 3.24 0.29; Se -1.88 -3.22 0.29; Se -3.73 -0.02 0.29"}}, "clean_surface": {"band_edges_on_a_Γ_centred_3x3_mesh_from_the_vacuum_eV": {"r²SCAN+rVV10": [-5.95, -4.36], "HSE06+D3(BJ)": [-6.08, -4.12]}, "the_same_at_the_k_points_of_the_adatom's_runs,_which_can_miss_the_edges": {"r²SCAN+rVV10": [-5.95, -4.35], "HSE06+D3(BJ)": [-6.08, -4.12]}}, "free_atom": {"moment_muB": {"r²SCAN+rVV10": 6.0, "rev-vdW-DF2": 6.0, "PBEsol": 6.0, "HSE06+D3(BJ)": 6.0}, "note": "Each is that method's lowest state, while the real atom has 4 unpaired electrons (by ASE's table)."}, "run_times": ["r²SCAN+rVV10 scan of a sheet's lattice constant in the DFT code (3 atoms): 21 s on 8 vCPUs (AMD EPYC).", "r²SCAN+rVV10 relaxation of a clean slab (48 atoms): 189 s on 16 vCPUs (AMD EPYC).", "search for sites and paths on the learned potential PET-MAD-S v1.6.0 (49 atoms): 106 s on 8 vCPUs (Intel Xeon).", "r²SCAN+rVV10 single points that steer the search in the DFT code, 2 runs (49 atoms): 255 to 473 s each on 16 vCPUs (AMD EPYC, Intel Xeon).", "search for sites and paths on the learned potential PET-MAD-S v1.6.0, corrected to the DFT points so far (49 atoms): 118 s on 8 vCPUs (AMD EPYC).", "r²SCAN+rVV10 points that settle a minimum, and its search for lower states, in the DFT code (49 atoms): 1,602 s on 16 vCPUs (Intel Xeon).", "search for sites and paths on the learned potential PET-OMat-S v1.0.0, corrected to the DFT points so far (49 atoms): 67 s on 8 vCPUs (AMD EPYC).", "r²SCAN+rVV10 single point of a clean slab, with the search for lower states, in the DFT code (48 atoms): 529 s on 16 vCPUs (Intel Xeon).", "r²SCAN+rVV10 states of a free atom in the DFT code (1 atoms): 43 s on 8 vCPUs (AMD EPYC).", "r²SCAN+rVV10 single point of a clean slab, for its band edges, in the DFT code (48 atoms): 19 s on 32 vCPUs (Intel Xeon).", "rev-vdW-DF2 scan of a sheet's lattice constant in the DFT code (3 atoms): 20 s on 8 vCPUs (AMD EPYC).", "rev-vdW-DF2 relaxation of a clean slab, 2 runs (48 atoms): 35 to 145 s each on 16 vCPUs (Intel Xeon, Intel Xeon Platinum 8488C).", "rev-vdW-DF2 single point of a clean slab, with the search for lower states, in the DFT code (48 atoms): 95 s on 16 vCPUs (Intel Xeon).", "rev-vdW-DF2 states of a free atom in the DFT code (1 atoms): 30 s on 8 vCPUs (AMD EPYC).", "rev-vdW-DF2 points that settle a minimum, and its search for lower states, in the DFT code (49 atoms): 630 s on 16 vCPUs (Intel Xeon).", "PBEsol scan of a sheet's lattice constant in the DFT code (3 atoms): 13 s on 8 vCPUs (AMD EPYC).", "PBEsol relaxation of a clean slab, 2 runs (48 atoms): 21 to 378 s each on 16 vCPUs (AMD EPYC, Intel Xeon).", "PBEsol single point of a clean slab, with the search for lower states, in the DFT code (48 atoms): 104 s on 16 vCPUs (Intel Xeon).", "PBEsol states of a free atom in the DFT code (1 atoms): 13 s on 8 vCPUs (AMD EPYC).", "PBEsol points that settle a minimum, and its search for lower states, in the DFT code (49 atoms): 266 s on 16 vCPUs (Intel Xeon).", "HSE06+D3(BJ) single point of a clean slab, with the search for lower states, in the DFT code (48 atoms): 36 s on one H100.", "HSE06+D3(BJ) states of a free atom in the DFT code (1 atoms): 27 s on 8 vCPUs (AMD EPYC).", "HSE06+D3(BJ) single point of a clean slab, for its band edges, in the DFT code (48 atoms): 9 s on one H100.", "HSE06+D3(BJ) single points, with the search for lower states, in the DFT code (49 atoms): 31 s on one H100."]}